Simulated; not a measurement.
{"formula": "YHfGe4", "space_group": "Amm2", "property": "electric field gradients and quadrupole couplings", "method": {"name": "r²SCAN", "program": "dft", "known_error": "In our tests on 74 crystals, 83 quadrupole couplings of various elements lay typically 10% from the measured ones, and within 25% four times in five, though small ones can be far off."}, "notes": ["The gradients are for atoms at rest. Vzz is the tensor's principal value of largest size. A coupling is the size of eQVzz/h, for the isotope's tabulated quadrupole moment Q (Stone, IAEA, INDC(NDS)-0833, 2021). A site's number counts its element's sites in the structure's order.", "Spin–orbit coupling is left out, which can move the gradients at and beside Hf. In our tests it moved some heavy elements' by next to nothing, and Bi's in Bi₂Se₃ by over half."], "caution": "Some of these results are doubtful; see the notes after them.", "values": {"sites": {"Y": {"Vzz_1e21_V_per_m2": 1.84, "asymmetry": 0.91}, "Hf": {"Vzz_1e21_V_per_m2": 4.2, "asymmetry": 0.03, "isotope": "177Hf", "quadrupole_coupling_size_MHz": 342, "highest_NQR_line_MHz": 73.3}, "Ge1": {"Vzz_1e21_V_per_m2": -15.7, "asymmetry": 0.13, "Vzz_axis": "along c", "isotope": "73Ge", "quadrupole_coupling_size_MHz": 74.2, "highest_NQR_line_MHz": 12.4}, "Ge2": {"Vzz_1e21_V_per_m2": 11.1, "asymmetry": 0.88, "Vzz_axis": "along c", "isotope": "73Ge", "quadrupole_coupling_size_MHz": 52.6, "highest_NQR_line_MHz": 8.2}, "Ge3": {"Vzz_1e21_V_per_m2": -7.89, "asymmetry": 0.72, "Vzz_axis": "along b", "isotope": "73Ge", "quadrupole_coupling_size_MHz": 37.4, "highest_NQR_line_MHz": 5.96}, "Ge4": {"Vzz_1e21_V_per_m2": -14.2, "asymmetry": 0.1, "Vzz_axis": "along c", "isotope": "73Ge", "quadrupole_coupling_size_MHz": 67.4, "highest_NQR_line_MHz": 11.2}}}, "structure": {"cell": {"a": 3.795, "b": 3.873, "c": 15.929}, "sites": [["Y", "2a", 0, 0, 0], ["Hf", "2b", 0.5, 0, 0.2153], ["Ge", "2a", 0, 0, 0.3533], ["Ge", "2a", 0, 0, 0.6716], ["Ge", "2b", 0.5, 0, 0.5674], ["Ge", "2b", 0.5, 0, 0.85]], "relaxed_in": "r²SCAN", "starting_structure": "a guess, made by putting other elements into another crystal's structure, and relaxing or resizing it with learned potentials"}, "ground_state": {"method": "r²SCAN", "program": "dft", "energy_above_hull_meV_per_atom": 1, "magnetic_order": "none"}, "notes_on_the_results": {"notes": ["By Löwdin's projections, Ge1's p orbital along the axis of Vzz holds 1.14 electrons, and the two across it 0.81 each on average; Ge2's p orbital along the axis of Vzz holds 0.82 electrons, and the two across it 1.01 each on average; Ge4's p orbital along the axis of Vzz holds 1.12 electrons, and the two across it 0.82 each on average. These counts move charge from anions to cations, so they compare only between sites with like neighbours, and to about 0.03 electron. In our tests such counts followed large changes of a gradient, but not always those of about 10%.", "At Y and Hf, a coarser mesh of k-points may change the gradient by up to a quarter, or by 0.04 × 10²¹ V/m² where it is small.", "Where the asymmetry is near 1, Vzz's sign and axis say little."]}, "run_times": {"this_property": ["r²SCAN single point with electric field gradients (6 atoms, 3,234 k-points): 38 s on 16 vCPUs (AMD EPYC).", "r²SCAN single point with electric field gradients (6 atoms, 1,584 k-points): 73 s on 4 vCPUs (AMD EPYC).", "r²SCAN single point (6 atoms, 800 k-points): 42 s on 4 vCPUs (AMD EPYC).", "Together these used 18 vCPU-minutes."]}}